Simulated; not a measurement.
{"material": "amorphous Lu₀.₉Hf₀.₁O₁.₅₅ on GaN", "family": "amorphous insulators on GaN and silicon carbide", "design": {"channel": "GaN", "host": "Lu", "guest": "Hf", "share": 0.1, "nitrogen": 0}, "what": "one cell of amorphous Lu₀.₉Hf₀.₁O₁.₅₅", "formula": "Hf4Lu36O62", "method": "Quenched from the melt with the learned potential PET-MAD, which also gave the vibrations, and relaxed with its cell in r²SCAN (our DFT code). The gap with vibrations is from one snapshot, so its difference from the gap at rest is noisy. A gap is at Γ. It passes over one filled level for every 20 anions, and up to as many empty ones that are spread over fewer than ten atoms. The optical permittivity is from r²SCAN in VASP.", "check_against_measurements": {"summary": "Barriers for holes were compared with 18 photoemission values from three groups, mostly of simple oxides on GaN. A change of insulator within one group's values was 0.63 eV off, against 1.03 eV for predicting no change, but among the metal oxides alone it was hardly better than predicting no change. Barriers for electrons failed the same check (1.6 eV off, no better than no change), and oxynitrides, the interface's own dipole and the other properties are unchecked.", "properties": {"barrier for holes": {"bar": "missed, with an error in a change of 0.63 eV, where 0.5 was allowed and predicting no change gives 1.03", "least_change_taken_as_resolved": "0.65 eV"}}, "failed": {"barrier for electrons": "an error in a change of 1.63 eV, against a bar of 0.50 and 1.60 for predicting no change"}}, "known_limit": "Against 12 measured cases on GaN and SiC, ten of this method's conduction edges were within about 0.8 eV, as often high as low. MgO's was about 3 eV too low, and that of an oxide of Al and Ti 1.5 eV too high. So a change in the barrier for electrons between insulators was no better than predicting none.", "caveats": ["By our own rule, a cell is partly crystallised if its cations' strongest Bragg peak is over half a perfect crystal's. Glassy ones have 0.15 to 0.4 of it, and some lie between.", "The hybrid's gaps of these glasses can miss those of real films by about 2 eV either way. Silica's is 9.9 eV against a measured 8.9 (Afanas'ev and Stesmans, 2000), and MgO's barriers on GaN are 2.3 eV for holes and 0.1 for electrons, against a measured 1.2 and 2.8 (Supardan and colleagues, 2019)."], "quench_ps": 13.8, "partly_crystallised": false, "density_g_cm3": 9.397, "optical_permittivity_zz": 3.723, "gap_ev": {"r2scan": 3.723, "hse06": 4.863, "dielectric_dependent_pbe0": 5.767, "dielectric_dependent_pbe0_with_vibrations": 5.381}, "cations": {"Hf": {"anions_around": 6.25, "median_bond_angstrom": 2.105}, "Lu": {"anions_around": 6.25, "median_bond_angstrom": 2.241}}, "largest_force_left_ev_angstrom": 0.016, "structure_from_learned_potential": {"lattice_angstrom": [[11.248, 0.0, 0.0], [0.0, 11.248, 0.0], [0.0, 0.0, 11.248]], "sites_fractional": [["Lu", 0.8097, 0.4794, 0.2611], ["O", 0.4346, 0.3495, 0.7447], ["Lu", 0.2274, 0.2857, 0.2432], ["O", 0.9036, 0.4702, 0.4284], ["Lu", 0.4796, 0.0499, 0.634], ["O", 0.2487, 0.6479, 0.444], ["O", 0.0868, 0.2533, 0.3729], ["O", 0.692, 0.4685, 0.696], ["O", 0.0722, 0.2416, 0.6237], ["Lu", 0.4273, 0.0637, 0.1984], ["Hf", 0.4381, 0.2882, 0.9157], ["Lu", 0.3815, 0.4949, 0.3768], ["O", 0.1413, 0.7612, 0.6471], ["O", 0.8282, 0.8364, 0.0758], ["Lu", 0.5656, 0.583, 0.6015], ["O", 0.5026, 0.6831, 0.0131], ["O", 0.5291, 0.4205, 0.5039], ["Lu", 0.4689, 0.9271, 0.9198], ["Lu", 0.9513, 0.274, 0.0087], ["O", 0.3745, 0.1829, 0.0555], ["O", 0.6009, 0.317, 0.9771], ["O", 0.1325, 0.2776, 0.0754], ["Lu", 0.0185, 0.6831, 0.7704], ["Lu", 0.1399, 0.9419, 0.2638], ["Lu", 0.9256, 0.1874, 0.2838], ["O", 0.3777, 0.8834, 0.6012], ["Lu", 0.9525, 0.9593, 0.9875], ["Lu", 0.165, 0.1096, 0.4817], ["O", 0.8988, 0.3351, 0.1744], ["O", 0.9678, 0.5239, 0.6641], ["O", 0.6238, 0.9368, 0.5665], ["O", 0.0959, 0.0049, 0.6514], ["O", 0.6239, 0.8038, 0.1818], ["O", 0.0449, 0.7959, 0.9226], ["Lu", 0.7061, 0.9844, 0.1692], ["Hf", 0.4541, 0.7567, 0.1817], ["O", 0.7869, 0.2244, 0.3923], ["Hf", 0.011, 0.8869, 0.5366], ["Lu", 0.6292, 0.7946, 0.4174], ["Lu", 0.9606, 0.6345, 0.0322], ["Lu", 0.9514, 0.1228, 0.728], ["O", 0.7682, 0.9186, 0.3431], ["Lu", 0.0494, 0.3891, 0.5056], ["O", 0.5661, 0.1512, 0.7851], ["O", 0.8446, 0.6492, 0.8696], ["Lu", 0.1317, 0.6364, 0.2746], ["Lu", 0.5814, 0.2772, 0.3638], ["Lu", 0.2112, 0.1277, 0.9649], ["Lu", 0.592, 0.3138, 0.6582], ["O", 0.2687, 0.7799, 0.2473], ["O", 0.1972, 0.5653, 0.8161], ["O", 0.986, 0.7464, 0.4207], ["O", 0.0447, 0.8022, 0.1767], ["O", 0.8667, 0.0051, 0.5898], ["O", 0.7363, 0.566, 0.0779], ["O", 0.8595, 0.0983, 0.1022], ["O", 0.9887, 0.4571, 0.946], ["O", 0.4162, 0.6189, 0.7029], ["O", 0.7545, 0.6577, 0.3591], ["O", 0.3898, 0.4497, 0.9813], ["O", 0.137, 0.9868, 0.072], ["O", 0.1869, 0.9089, 0.4519], ["Lu", 0.242, 0.9043, 0.7264], ["Lu", 0.1818, 0.4446, 0.9707], ["O", 0.3101, 0.8002, 0.8791], ["Lu", 0.378, 0.622, 0.88], ["O", 0.8234, 0.0051, 0.8398], ["O", 0.2066, 0.4652, 0.292], ["Lu", 0.2454, 0.5991, 0.6306], ["Lu", 0.2631, 0.2904, 0.6791], ["O", 0.0326, 0.1197, 0.8982], ["O", 0.34, 0.0397, 0.8276], ["O", 0.6154, 0.8344, 0.8403], ["O", 0.4462, 0.5835, 0.2214], ["O", 0.4606, 0.8805, 0.3323], ["O", 0.3231, 0.1455, 0.5787], ["O", 0.0042, 0.0176, 0.3799], ["O", 0.591, 0.0321, 0.0266], ["O", 0.5888, 0.173, 0.5346], ["O", 0.9119, 0.7827, 0.6503], ["Lu", 0.8729, 0.7732, 0.2631], ["Lu", 0.8457, 0.464, 0.801], ["O", 0.5943, 0.0993, 0.2791], ["O", 0.2603, 0.092, 0.2928], ["O", 0.1609, 0.6143, 0.0682], ["O", 0.231, 0.4293, 0.5567], ["Lu", 0.7448, 0.8701, 0.7022], ["O", 0.6358, 0.4091, 0.2483], ["Lu", 0.6936, 0.7297, 0.9892], ["Lu", 0.5641, 0.4818, 0.0969], ["Lu", 0.7328, 0.0602, 0.4663], ["Hf", 0.3376, 0.8053, 0.4414], ["O", 0.4784, 0.6768, 0.4554], ["O", 0.95, 0.5993, 0.2123], ["O", 0.403, 0.311, 0.3061], ["O", 0.6982, 0.7128, 0.5844], ["Lu", 0.8618, 0.629, 0.5213], ["O", 0.8394, 0.2687, 0.8369], ["O", 0.384, 0.9028, 0.0888], ["Lu", 0.1991, 0.8047, 0.0402], ["Lu", 0.6997, 0.1471, 0.9148], ["O", 0.2458, 0.289, 0.8659]]}, "structure_after_r2scan": {"lattice_angstrom": [[11.491, 0.506, -0.168], [0.506, 10.995, -0.585], [-0.168, -0.585, 11.252]], "sites_fractional": [["Lu", 0.8041, 0.503, 0.2304], ["O", 0.4038, 0.393, 0.7779], ["Lu", 0.2139, 0.2959, 0.3145], ["O", 0.8994, 0.4329, 0.3912], ["Lu", 0.4817, 0.0515, 0.6433], ["O", 0.2752, 0.6434, 0.4136], ["O", 0.0572, 0.1989, 0.3789], ["O", 0.6616, 0.4636, 0.7111], ["O", 0.0805, 0.2254, 0.6477], ["Lu", 0.418, 0.0868, 0.2283], ["Hf", 0.4382, 0.2806, 0.9241], ["Lu", 0.4182, 0.5048, 0.3332], ["O", 0.1506, 0.7319, 0.6317], ["O", 0.8278, 0.8215, 0.0804], ["Lu", 0.5597, 0.6086, 0.6142], ["O", 0.4993, 0.6635, 0.9872], ["O", 0.4909, 0.4458, 0.5119], ["Lu", 0.5048, 0.9674, 0.9449], ["Lu", 0.9767, 0.2927, 0.9984], ["O", 0.4061, 0.1583, 0.0423], ["O", 0.5969, 0.3296, 0.9755], ["O", 0.1413, 0.2654, 0.1189], ["Lu", 0.0386, 0.663, 0.7627], ["Lu", 0.0881, 0.9921, 0.2794], ["Lu", 0.8954, 0.2302, 0.2832], ["O", 0.3572, 0.9283, 0.5579], ["Lu", 0.9487, 0.9612, 0.0017], ["Lu", 0.21, 0.082, 0.5296], ["O", 0.8566, 0.3249, 0.1324], ["O", 0.9439, 0.4998, 0.6512], ["O", 0.6408, 0.9388, 0.5776], ["O", 0.1219, 0.9779, 0.6624], ["O", 0.5898, 0.8632, 0.0963], ["O", 0.0329, 0.79, 0.9249], ["Lu", 0.7124, 0.9955, 0.1652], ["Hf", 0.4503, 0.7837, 0.1455], ["O", 0.7748, 0.2196, 0.4101], ["Hf", 0.0237, 0.8649, 0.5406], ["Lu", 0.628, 0.7955, 0.4248], ["Lu", 0.9636, 0.6487, 0.0276], ["Lu", 0.9733, 0.1068, 0.7433], ["O", 0.7294, 0.9132, 0.3351], ["Lu", 0.0138, 0.3503, 0.5218], ["O", 0.5511, 0.1768, 0.7901], ["O", 0.8454, 0.6502, 0.8608], ["Lu", 0.1358, 0.6517, 0.27], ["Lu", 0.591, 0.2799, 0.3729], ["Lu", 0.2233, 0.1088, 0.9962], ["Lu", 0.5398, 0.3314, 0.6586], ["O", 0.2802, 0.7837, 0.2241], ["O", 0.1954, 0.5262, 0.7551], ["O", 0.0026, 0.7091, 0.4207], ["O", 0.0457, 0.8133, 0.1891], ["O", 0.878, 0.9949, 0.6142], ["O", 0.7294, 0.5654, 0.0642], ["O", 0.8928, 0.0589, 0.1747], ["O", 0.0083, 0.46, 0.9416], ["O", 0.3944, 0.6584, 0.6945], ["O", 0.7656, 0.6687, 0.3498], ["O", 0.3842, 0.4485, 0.0128], ["O", 0.1235, 0.9952, 0.0907], ["O", 0.1699, 0.8942, 0.4291], ["Lu", 0.2817, 0.8543, 0.722], ["Lu", 0.2057, 0.4316, 0.0524], ["O", 0.2702, 0.7684, 0.8807], ["Lu", 0.3597, 0.5913, 0.8648], ["O", 0.8384, 0.0121, 0.8491], ["O", 0.2377, 0.4692, 0.2422], ["Lu", 0.2582, 0.5713, 0.5808], ["Lu", 0.2283, 0.3267, 0.7238], ["O", 0.0472, 0.1131, 0.9165], ["O", 0.3783, 0.0011, 0.8048], ["O", 0.6246, 0.8409, 0.8321], ["O", 0.4726, 0.6269, 0.219], ["O", 0.4714, 0.8831, 0.3134], ["O", 0.3374, 0.1895, 0.6166], ["O", 0.9482, 0.9536, 0.3993], ["O", 0.6474, 0.0685, 0.0084], ["O", 0.5872, 0.1771, 0.5385], ["O", 0.9251, 0.7633, 0.6447], ["Lu", 0.8847, 0.7942, 0.2798], ["Lu", 0.8342, 0.4653, 0.7916], ["O", 0.5904, 0.113, 0.2683], ["O", 0.2627, 0.0909, 0.3341], ["O", 0.1588, 0.6197, 0.062], ["O", 0.1827, 0.4019, 0.5005], ["Lu", 0.7632, 0.8653, 0.7116], ["O", 0.6118, 0.4293, 0.2627], ["Lu", 0.6915, 0.7278, 0.9715], ["Lu", 0.5644, 0.4966, 0.0862], ["Lu", 0.7541, 0.0505, 0.4792], ["Hf", 0.3417, 0.8109, 0.403], ["O", 0.4832, 0.6969, 0.4633], ["O", 0.9565, 0.5956, 0.2015], ["O", 0.4013, 0.2874, 0.3084], ["O", 0.7086, 0.6983, 0.5828], ["Lu", 0.8705, 0.6158, 0.5054], ["O", 0.8591, 0.2731, 0.8344], ["O", 0.3607, 0.9321, 0.0698], ["Lu", 0.1911, 0.8101, 0.0487], ["Lu", 0.7107, 0.1787, 0.8961], ["O", 0.248, 0.2751, 0.8989]]}, "run_times": ["r²SCAN and HSE06 on the channel's crystal in our DFT code (4 atoms): 11 s on 16 vCPUs (Intel Xeon).", "melt, quench and vibrations of the glass with PET-MAD, 6 runs (102 atoms): 1,011 to 1,503 s each on 4 vCPUs (Intel Xeon).", "r²SCAN relaxation of the glass in our DFT code, 6 runs (102 atoms): 425 to 1,458 s each on 16 vCPUs (Intel Xeon).", "levels of the glass in our DFT code, once with HSE06 and twice with dielectric-dependent PBE0, 6 runs (102 atoms): 861 to 1,681 s each on 16 vCPUs (Intel Xeon).", "melt and quench of the insulator on the channel with PET-MAD, 10 runs (279 atoms): 492 to 1,626 s each on 16 vCPUs (AMD EPYC, Intel Xeon).", "r²SCAN relaxation of the stack in our DFT code, 10 runs (369 atoms): 461 to 1,441 s each on 16 vCPUs (AMD EPYC, Intel Xeon)."]}